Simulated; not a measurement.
{"formula": "Rb2NaYBr6", "space_group": "P2_1/c", "property": "effective masses", "method": {"name": "r²SCAN+rVV10 without spin–orbit coupling or phonons, as the bare bands' conductivity masses, averaged over each edge's carriers at 300 K", "program": "The DFT code and BoltzTraP2 26.3.1"}, "notes": ["A carrier's mass is the harmonic mean over directions.", "The distance to the next band is the least at one k-point, among the states within 0.1 eV of the edge.", "Spin–orbit coupling splits a degenerate valence top, and can make the holes' density-of-states mass lighter.", "Coordinates of k are in the reciprocal axes of the conventional cell.", "The remaining notes are on the crystal's structure and ground state.", "The gap of a halide in r²SCAN+rVV10 is typically 25 to 35% too narrow, by our tests."], "caution": "Some of these results are doubtful; see the notes after them.", "structure": {"cell": {"a": 7.619, "b": 7.984, "c": 13.381, "beta": 124.28}, "sites": [["Rb", "4e", 0.2274, 0.0689, 0.75], ["Na", "2a", 0, 0, 0], ["Y", "2d", 0.5, 0, 0.5], ["Br", "4e", 0.1608, 0.1929, 0.4599], ["Br", "4e", 0.2719, 0.7062, 0.462], ["Br", "4e", 0.3331, 0.0104, 0.2543]], "relaxed_in": "r²SCAN+rVV10", "starting_structure": "a calculated one from the Open Quantum Materials Database"}, "values": {"electron_mass_mₑ": 6.1, "electron_masses_by_direction_mₑ": {"at 3° from the normal to the ab plane": 4.3, "along b": 5.8, "at 3° from a": 12}, "electron_density_of_states_mass_mₑ": 6.2, "effective_density_of_conduction_states_at_300_K_per_cm3": 3.9e+20, "conduction_bottom_at": "Γ", "distance_to_the_next_conduction_band_eV": 0.0, "hole_mass_mₑ": 6.8, "hole_masses_by_direction_mₑ": {"normal to the ab plane": 5.3, "along a": 7.2, "along b": 9.0}, "hole_density_of_states_mass_mₑ": 12, "effective_density_of_valence_states_at_300_K_per_cm3": 1e+21, "valence_top_at": "zone-boundary point k = (0.5, 0.5, −0.5)", "distance_to_the_next_valence_band_eV": 0.0}, "ground_state": {"method": "r²SCAN+rVV10", "program": "dft", "energy_above_hull_meV_per_atom": 0, "magnetic_order": "none"}, "notes_on_the_results": {"notes": ["Two bands meet at the valence top, to within 5 meV.", "With spin–orbit coupling the valence top is at Γ, so the holes' masses may differ from these.", "The remaining notes are on the crystal's structure and ground state.", "Learned potentials relaxed some other structures of this formula and put them higher, and DFT didn't calculate them, so one may still be lower."], "on_the_method": {"known_error": "We have no test on bands as narrow as its electrons' and holes', whose masses depend strongly on the functional, and whose real carriers often hop as small polarons."}}, "run_times": {"this_property": ["r²SCAN+rVV10 single point with band energies, 5 runs (20 atoms, 18 k-points): from 7 s (bands at 30 k-points) to 58 s (bands at 320 k-points) on 16 vCPUs, summing to 3.2 min.", "r²SCAN+rVV10 single point with band energies (20 atoms, 18 k-points, bands at 1 k-point): 8 s on 4 vCPUs (AMD EPYC).", "BoltzTraP2, band interpolation and Boltzmann transport (20 atoms, 21 bands, 402 irreducible k-points): 8 s on 4 vCPUs (AMD EPYC).", "Together these used 53 vCPU-minutes."]}}